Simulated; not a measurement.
{"formula": "La4SeS3", "space_group": "Cmmm", "property": "orbital make-up of the electronic states", "method": {"name": "r²SCAN+rVV10, with Löwdin's projections of the states", "program": "our DFT code", "known_error": "In our tests on 61 crystals, our DFT code and VASP agreed within 0.05 eV on a centre and 1 point on a share nine times in ten, but another choice of orbitals often changes a share by 10 to 60% of itself, and typically moves a centre by 0.1 eV, or by 0.3 for an early metal's d and 0.7 for a metal's p."}, "notes": ["Our DFT code projects the states on free atoms' orbitals, made orthogonal by Löwdin's method, and our own script averages over energy, so counts and shares are approximate.", "A shell's centre is the mean energy of the middle 80% of its filled states, over all its element's atoms, and its marks are the means around their 10% and 90% points. Its count includes its share of the bonds, so a formally empty shell has one too.", "Energies are from the Fermi level, and states are counted down to −12 eV, or −17 for La 5d, Se 4p and S 3p. A shell may have gaps between its marks, so its centre is a mean and needn't be a level. Weight in a distant band can pull a mark far out, and the centre too.", "Densities of states are of both spins, and are converged to about 5%, except beside narrow peaks and in dips. Those at the Fermi level are averaged over about 0.1 eV, so beside a steep edge they take in its tail.", "The rest of the states lies in shells that aren't named, such as most elements' outer s, or in no orbital, as between the atoms. Most metals' empty p shells aren't projected on, so their neighbours' counts and shares take in part of that weight.", "The d shell of La is wide enough to take in part of the neighbours' states, so its weight in the filled states and at the Fermi level can be too high.", "The f shell of La is empty in the free atom, so its count is mixed in from other states, and its weight in the filled states and at the Fermi level depends much on the projection.", "These states are calculated without spin–orbit coupling, which would split Se 4p."], "values": {"filled_shells": {"La 5d": {"electrons_per_atom": 2.1, "centre_eV": null, "lower_mark_eV": null, "upper_mark_eV": -0.3}, "La 4f": {"electrons_per_atom": 0.2, "centre_eV": -2.42, "lower_mark_eV": -4.9, "upper_mark_eV": -0.1}, "Se 4p": {"electrons_per_atom": 4.4, "centre_eV": -4.34, "lower_mark_eV": -5.4, "upper_mark_eV": -3.8}, "S 3p": {"electrons_per_atom": 4.5, "centre_eV": -4.67, "lower_mark_eV": -5.5, "upper_mark_eV": -4.0}}, "states_at_the_fermi_level_per_eV_per_atom": 0.54, "mean_states_per_eV_per_atom_in_ranges_from_the_fermi_level": {"−1.5 to 0 eV": 0.31, "−0.3 to 0 eV": 0.48, "0 to 0.3 eV": 0.55, "0 to 1.5 eV": 0.92}, "shares_at_the_fermi_level_percent": {"La 5d": 71, "La 4f": 18, "S 3p": 4, "Se 4p": 2, "the rest": 6}, "states_at_the_fermi_level_per_eV_per_atom_of_its_element": {"La 5d": 0.77, "La 4f": 0.19, "Se 4p": 0.065, "S 3p": 0.057}}, "structure": {"cell": {"a": 8.382, "b": 11.845, "c": 4.184}, "sites": [["La", "4g", 0.238, 0, 0], ["La", "4j", 0, 0.244, 0.5], ["Se", "2c", 0.5, 0, 0.5], ["S", "2d", 0, 0, 0.5], ["S", "4e", 0.25, 0.25, 0]], "relaxed_in": "r²SCAN+rVV10", "starting_structure": "a calculated one from the Alexandria database"}, "ground_state": {"method": "r²SCAN+rVV10", "program": "our DFT code", "energy_above_hull_meV_per_atom": 4, "magnetic_order": "none"}, "notes_on_the_results": {"notes": ["Part of La 5d lies far down, among the s bands, which pull its lower mark down to −9.5 eV, and can pull its centre too, which comes out at −3.38 eV, so neither is given as a value.", "Within 1.5 eV of the Fermi level the density of states, per eV and atom and averaged over about 0.1 eV, is highest (3.03) at the upper end of that range. Within 1.5 eV of the Fermi level it is lowest (0.13) at the lower end of that range."]}, "run_times": {"this_property": ["Our DFT code, r²SCAN+rVV10 single point with density of states (8 atoms, 225 k-points, 1,600-point k-mesh for the density of states): 24 s on 16 vCPUs (AMD EPYC)."]}}